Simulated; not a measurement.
{"formula": "Hf2ZrSe6", "space_group": "C2/m", "property": "effective masses", "method": {"name": "r²SCAN+rVV10 without spin–orbit coupling or phonons, as the bare bands' conductivity masses, averaged over each edge's carriers at 300 K", "program": "The DFT code and BoltzTraP2 26.3.1", "known_error": "In our tests against HSE06 with spin–orbit coupling, r²SCAN's mean masses were 8% off for the electrons of 12 semiconductors and 13% off for the holes of nine, which were mostly too light."}, "notes": ["A carrier's mass is the harmonic mean over directions.", "The distance to the next band is the least at one k-point, among the states within 0.1 eV of the edge.", "Spin–orbit coupling splits a degenerate valence top, and can make the holes' density-of-states mass lighter.", "Coordinates of k are in the reciprocal axes of the conventional cell.", "The remaining notes are on the crystal's structure and ground state.", "With spin–orbit coupling a gap in r²SCAN+rVV10 is usually too narrow, so it needn't be nearer the real one than the gap without."], "caution": "The crystal's structure or ground state is in some doubt; see the notes after the results.", "values": {"electron_mass_mₑ": 0.44, "electron_masses_by_direction_mₑ": {"along b": 0.3, "at 32° from the normal to the ab plane": 0.42, "at 10° from [10−1]": 0.86}, "electron_mass_within_layers_mₑ": 0.35, "electron_density_of_states_mass_mₑ": 1.1, "effective_density_of_conduction_states_at_300_K_per_cm3": 2.9e+19, "conduction_bottom_at": "zone-boundary point k = (1, 0, 0)", "distance_to_the_next_conduction_band_eV": 0.28, "hole_mass_mₑ": 0.36, "hole_masses_by_direction_mₑ": {"at 19° from [10−1]": 2.2, "across that direction": 0.26}, "hole_mass_within_layers_mₑ": 0.26, "hole_density_of_states_mass_mₑ": 0.94, "effective_density_of_valence_states_at_300_K_per_cm3": 2.3e+19, "valence_top_at": "Γ", "distance_to_the_next_valence_band_eV": 0.0}, "structure": {"cell": {"a": 16.725, "b": 3.766, "c": 7.701, "beta": 105.07}, "sites": [["Hf", "4i", 0.333, 0, 0.6664], ["Zr", "2a", 0, 0, 0], ["Se", "4i", 0.1667, 0, 0.0876], ["Se", "4i", 0.1678, 0, 0.5801], ["Se", "4i", 0.4981, 0, 0.7498]], "relaxed_in": "r²SCAN+rVV10", "starting_structure": "a calculated one from the Alexandria database"}, "ground_state": {"method": "r²SCAN+rVV10", "program": "dft", "energy_above_hull_meV_per_atom": 9, "magnetic_order": "none"}, "notes_on_the_results": {"notes": ["Two bands meet at the valence top.", "The remaining notes are on the crystal's structure and ground state.", "At its size, the gap in r²SCAN+rVV10 is typically 20 to 40% too narrow, by our tests, and can be under half the real one."]}, "run_times": {"this_property": ["r²SCAN+rVV10 single point with band energies, 5 runs (9 atoms, 96 k-points): from 10 s (bands at 69 k-points) to 29 s (bands at 320 k-points) on 16 vCPUs (AMD EPYC), summing to 98 s.", "r²SCAN+rVV10 single point with band energies (9 atoms, 96 k-points, bands at 1 k-point): 13 s on 4 vCPUs (AMD EPYC).", "BoltzTraP2, band interpolation and Boltzmann transport (9 atoms, 5 bands, 585 irreducible k-points): 6 s on 4 vCPUs (AMD EPYC).", "Together these used 27 vCPU-minutes."]}}